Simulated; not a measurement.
{"material": "amorphous Si₄₂B₂₁Al₂₀P₁₇ oxide", "family": "silicate glasses and oxynitrides", "design": {"base": "Si", "second": "Al", "second_percent": 20, "third": "P", "third_percent": 17, "fourth": "B", "fourth_percent": 21, "nitrogen": 0}, "nominal_atomic_percent": {"Al": 6.94, "B": 7.29, "O": 65.28, "P": 5.9, "Si": 14.58}, "method": "One cell of this glass, which learned potentials quenched from the melt and DFT then relaxed. One cell's values scatter about the glass's. Springs kept the hot anions from pairing. So fast a quench leaves more disorder than a real glass has, and the composition may really crystallise or unmix. VASP then calculated the cells in r²SCAN+rVV10 at one k-point, without spin. A cell counts as relaxed if no force is over 0.15 eV/Å. A learned potential proposes how the ions follow a strain or a field, and directions in which it slides are pinned. That can leave one cell's modulus a fifth too high. The moduli are Voigt's averages, an upper bound. Neighbours are counted within 1.32 times the cation's usual distance to its three nearest anions, and their means are over the cations. The mean bond length averages each kind of bond's median. The formation energy is from the elements' crystals and molecules, whose runs had their own cutoff and k-meshes, with no correction. The electrons' responses are plain r²SCAN's. The spectrum is of independent electrons on a finer mesh, with the empty bands raised by HSE06's shift. Tauc's line is fitted where α is 30,000 to 200,000 per cm, and no gap is given where it ends well below the cells' lowest transitions. The index is at 633 nm, from ε∞ in a finite field, with that spectrum's dispersion.", "check_against_measurements": {"summary": "Against measurements on dense films and bulk glasses of oxides and oxynitrides, this method's mean error, and its root-mean-square error in a change, were: density 1% low and 5% (45 cases); Young's modulus 18% low and 21% (29 cases); index 1% high and 3% (34 cases); dielectric constant κ 3% low and 37% (76 cases); Tauc gap 13% low and 23% (31 cases, and 1 with no value). Over amorphous materials of all sorts, they were 1% high and 2% for 50 bond lengths, and 1% high and 13% for 53 coordination numbers. No formation energy or thermal conductivity was compared.", "properties": {"density": {"bar": "met", "least_change_taken_as_resolved": "12%"}, "Young's modulus": {"bar": "missed, with an error in a change of 21% (23% among films), against a bar of 11% and 64% for predicting no change", "least_change_taken_as_resolved": "26%"}, "refractive index": {"bar": "missed, with an error in a change of 4.1% among films, against a bar of 3.5% and 19% for predicting no change", "least_change_taken_as_resolved": "7%"}, "dielectric constant κ": {"bar": "missed, with an error in a change of 37% (45% among films), against a bar of 15% and 90% for predicting no change", "least_change_taken_as_resolved": "57%"}, "Tauc gap": {"bar": "missed, with an error in a change of 23%, against a bar of 9% and 39% for predicting no change", "least_change_taken_as_resolved": "26%"}, "mean bond length": {"bar": "missed, with an error in a change of 2.7% among films, against a bar of 2% and 22% for predicting no change", "least_change_taken_as_resolved": "4%"}, "mean coordination number": {"bar": "missed, with an error in a change of 13% (15% among films), against a bar of 10% and 69% for predicting no change", "least_change_taken_as_resolved": "17%"}}}, "atoms_in_the_cell": {"Al": 7, "B": 7, "O": 66, "P": 6, "Si": 15}, "density_g_per_cm3": 2.348, "youngs_modulus_gpa": 73.511, "mean_coordination": 3.971, "mean_bond_length_angstrom": 1.604, "formation_energy_ev_per_atom": -2.813, "bulk_modulus_gpa": 45.629, "shear_modulus_gpa": 29.846, "failures": [], "structure_from_the_learned_potential": {"cubic_cell_side_angstrom": 11.085, "positions_angstrom": {"Al": [[5.98, 0.264, 3.662], [10.593, 1.313, 2.084], [0.904, 3.375, 3.133], [6.768, 5.677, 3.411], [5.116, 6.874, 1.025], [0.618, 0.358, 4.235], [1.921, 8.285, 9.598]], "B": [[9.039, 7.617, 1.348], [9.539, 2.336, 3.906], [7.958, 9.202, 2.972], [4.268, 7.205, 3.597], [3.636, 4.19, 7.513], [3.132, 9.317, 4.115], [1.642, 10.191, 2.288]], "O": [[0.382, 10.845, 2.449], [2.981, 6.46, 3.204], [8.066, 4.345, 10.575], [0.836, 2.318, 1.285], [3.822, 4.71, 6.266], [4.5, 6.81, 4.914], [6.964, 10.597, 7.568], [2.106, 4.042, 10.663], [9.909, 0.993, 3.902], [0.505, 4.816, 4.06], [8.879, 6.661, 0.424], [1.528, 1.607, 9.965], [5.06, 8.637, 0.843], [6.399, 4.414, 4.462], [1.551, 8.751, 1.891], [3.033, 9.158, 5.453], [5.017, 1.171, 7.565], [1.826, 6.439, 5.692], [3.746, 7.224, 7.236], [6.668, 2.761, 6.38], [0.469, 10.311, 5.556], [0.523, 7.967, 10.789], [1.144, 6.333, 1.502], [3.7, 8.591, 9.889], [10.318, 7.914, 1.835], [2.262, 10.257, 3.595], [2.418, 4.285, 8.083], [9.607, 6.61, 8.345], [8.861, 8.918, 4.06], [2.474, 10.849, 1.292], [10.76, 5.127, 6.542], [3.985, 8.601, 3.356], [1.681, 10.012, 9.964], [8.689, 2.965, 4.739], [9.25, 2.139, 9.823], [0.722, 0.239, 7.904], [10.472, 7.129, 4.881], [4.46, 10.884, 10.972], [10.51, 9.026, 7.64], [8.262, 8.73, 8.847], [4.688, 3.627, 8.155], [0.112, 4.702, 9.156], [1.332, 1.919, 3.985], [4.713, 0.446, 2.327], [9.236, 0.94, 0.956], [4.501, 9.763, 7.483], [10.457, 0.006, 10.108], [8.024, 8.354, 1.872], [2.284, 4.256, 2.227], [6.541, 1.854, 3.831], [6.006, 9.468, 9.778], [8.906, 4.078, 8.098], [5.498, 10.839, 5.269], [7.096, 10.178, 3.032], [10.164, 2.965, 2.823], [2.039, 6.524, 9.394], [3.444, 1.934, 0.668], [6.277, 6.256, 11.021], [7.476, 5.093, 1.959], [6.865, 2.58, 8.956], [3.567, 6.024, 0.858], [7.982, 11.081, 10.066], [1.895, 8.952, 7.665], [8.064, 6.579, 4.261], [8.557, 7.91, 6.304], [5.423, 6.731, 2.775]], "P": [[3.781, 0.506, 1.164], [9.224, 0.787, 10.544], [2.563, 5.712, 1.961], [8.997, 7.592, 4.842], [4.748, 9.351, 10.643], [0.624, 7.791, 1.179]], "Si": [[5.817, 2.569, 7.708], [1.708, 4.971, 9.365], [0.627, 9.941, 7.07], [5.491, 10.885, 6.85], [7.046, 3.004, 4.81], [7.631, 5.566, 0.453], [9.261, 8.054, 7.79], [7.316, 10.002, 9.008], [0.4, 5.798, 5.265], [0.921, 0.204, 9.506], [1.943, 2.539, 0.134], [8.213, 3.349, 9.35], [10.146, 5.117, 8.019], [3.428, 6.238, 5.961], [3.384, 8.76, 6.948]]}}, "structure_relaxed_by_dft": {"cubic_cell_side_angstrom": 11.089, "positions_angstrom": {"Al": [[5.978, 0.264, 3.659], [10.61, 1.314, 2.089], [0.912, 3.378, 3.133], [6.773, 5.682, 3.413], [5.121, 6.873, 1.021], [0.62, 0.334, 4.231], [1.917, 8.295, 9.602]], "B": [[9.051, 7.625, 1.346], [9.544, 2.333, 3.915], [7.967, 9.214, 2.977], [4.272, 7.212, 3.595], [3.625, 4.193, 7.501], [3.13, 9.32, 4.125], [1.645, 10.187, 2.282]], "O": [[0.38, 10.836, 2.439], [2.975, 6.466, 3.205], [8.069, 4.347, 10.576], [0.848, 2.314, 1.29], [3.784, 4.706, 6.242], [4.497, 6.818, 4.916], [6.957, 10.61, 7.581], [2.114, 4.045, 10.674], [9.916, 0.987, 3.9], [0.519, 4.812, 4.069], [8.893, 6.663, 0.426], [1.533, 1.612, 9.966], [5.037, 8.635, 0.842], [6.407, 4.415, 4.463], [1.569, 8.749, 1.875], [3.031, 9.156, 5.463], [5.002, 1.174, 7.565], [1.814, 6.465, 5.692], [3.742, 7.218, 7.242], [6.671, 2.743, 6.376], [0.463, 10.301, 5.555], [0.516, 7.977, 10.79], [1.148, 6.342, 1.496], [3.699, 8.604, 9.881], [10.334, 7.916, 1.838], [2.252, 10.257, 3.603], [2.419, 4.297, 8.095], [9.612, 6.608, 8.36], [8.869, 8.916, 4.07], [2.482, 10.861, 1.303], [10.769, 5.133, 6.552], [3.985, 8.61, 3.359], [1.678, 10.017, 9.977], [8.696, 2.963, 4.751], [9.242, 2.141, 9.839], [0.74, 0.238, 7.894], [10.457, 7.117, 4.871], [4.459, 10.883, 10.98], [10.516, 9.022, 7.645], [8.258, 8.734, 8.849], [4.694, 3.643, 8.128], [0.116, 4.698, 9.167], [1.318, 1.906, 3.973], [4.715, 0.452, 2.326], [9.263, 0.93, 0.949], [4.504, 9.764, 7.487], [10.459, 0.019, 10.08], [8.039, 8.368, 1.873], [2.275, 4.267, 2.227], [6.553, 1.853, 3.822], [6.006, 9.475, 9.797], [8.913, 4.073, 8.099], [5.488, 10.845, 5.267], [7.109, 10.193, 3.043], [10.175, 2.967, 2.832], [2.037, 6.534, 9.416], [3.453, 1.933, 0.67], [6.289, 6.269, 11.022], [7.483, 5.101, 1.96], [6.862, 2.581, 8.953], [3.57, 6.024, 0.867], [7.993, 11.08, 10.076], [1.896, 8.951, 7.676], [8.045, 6.596, 4.268], [8.566, 7.9, 6.312], [5.422, 6.726, 2.772]], "P": [[3.787, 0.504, 1.163], [9.233, 0.784, 10.543], [2.557, 5.721, 1.962], [8.99, 7.593, 4.851], [4.744, 9.351, 10.645], [0.627, 7.798, 1.173]], "Si": [[5.814, 2.568, 7.705], [1.711, 4.978, 9.38], [0.629, 9.937, 7.071], [5.488, 10.892, 6.851], [7.049, 3.001, 4.811], [7.642, 5.571, 0.449], [9.264, 8.052, 7.803], [7.314, 10.006, 9.019], [0.394, 5.803, 5.268], [0.931, 0.208, 9.5], [1.95, 2.54, 0.135], [8.211, 3.349, 9.351], [10.152, 5.115, 8.031], [3.418, 6.245, 5.958], [3.386, 8.759, 6.958]]}}, "run_times": ["melt and quench on the learned potential PET-MAD-S 1.6 (with VASP's single points, to correct its pressure), 6 runs (97 to 101 atoms): 5,599 to 6,544 s each on 4 vCPUs (AMD EPYC).", "r²SCAN+rVV10 relaxation in VASP, 6 runs (97 to 101 atoms): 221 to 1,245 s each on 16 vCPUs (AMD EPYC).", "r²SCAN response to a field in VASP, 4 runs (97 to 101 atoms): 844 to 1,898 s each on 16 vCPUs (AMD EPYC, Intel Xeon).", "r²SCAN+rVV10 force constants in VASP, 4 runs (97 to 101 atoms): 592 to 820 s each on 16 vCPUs (AMD EPYC, Intel Xeon).", "r²SCAN+rVV10 elastic constants in VASP, 6 runs (97 to 101 atoms): 474 to 1,150 s each on 16 vCPUs (AMD EPYC).", "HSE06 levels in VASP, 4 runs (97 to 101 atoms): 59 to 183 s each on 16 vCPUs (AMD EPYC).", "r²SCAN optical spectrum in VASP, 4 runs (97 to 101 atoms): 344 to 690 s each on 16 vCPUs (AMD EPYC).", "r²SCAN response to a field in VASP (again, by damped steps, as the Born charges had missed their sum rule), 3 runs (97 to 101 atoms): 1,078 to 2,713 s each on 16 vCPUs (AMD EPYC, Intel Xeon)."]}